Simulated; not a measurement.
{"formula": "Li3Mn2PaSe6", "space_group": "C2/m", "property": "relaxed structure and formation energy", "method": {"name": "r²SCAN", "program": "dft", "known_error": "On compounds of Pa to Cm in our tests, with or without rVV10, it missed over 50 measured formation enthalpies by 0.07 to 0.08 eV per atom and 147 volumes by 2.2% on average. Its competing phases and elements may have used any of our builds. Put on one zero, their energies agreed within 0.13 meV per atom in nine of ten, but about one magnetic run in fifty ended in another state."}, "notes": ["A learned potential took the relaxation's first steps, and DFT finished it. No distortion of lower symmetry was looked for, except any that an order of spins or orbitals brings, so the crystal may be unstable against one.", "The values with spin–orbit coupling rest on a further run, with no atom moved and the spins started along c. All the others leave it out. With Pa to Cm we haven't tested the coupling's effect on the formation energy against measurement, and it can differ much between functionals and between programs.", "The hull is built from a list of measured and predicted phases of these elements, in the same method. Most of those were relaxed by a learned potential and then loosely by DFT, which in a few left the potential's cell as it was.", "In our tests the cohesive energies of 22 transition metals missed by 0.4 eV per atom on average, and a compound carries its elements' errors in proportion.", "In our tests the cohesive energies of Th to Cm missed by up to 1 eV per atom.", "A label such as Li1 counts that element's sites, in the structure's order.", "Our list of phases has no other structure of this formula, so none was compared.", "Few compounds of Pa have been made, so a missing competing phase is likelier than usual.", "Protactinium has no stable isotope, so this crystal is radioactive.", "With spin–orbit coupling a gap in r²SCAN is usually too narrow, so it needn't be nearer the real one than the gap without.", "r²SCAN can choose the wrong magnetic order, or give one to a crystal that really has none."], "caution": "Some of these results are doubtful; see the notes after them.", "structure": {"cell": {"a": 6.737, "b": 11.667, "c": 6.833, "beta": 109.15}, "sites": [["Li", "2a", 0, 0, 0], ["Li", "4g", 0, 0.3349, 0], ["Mn", "4h", 0, 0.167, 0.5], ["Pa", "2d", 0, 0.5, 0.5], ["Se", "4i", 0.2423, 0, 0.7441], ["Se", "8j", 0.2493, 0.1694, 0.2548]], "relaxed_in": "r²SCAN", "before_relaxation": {"source": "a calculated one from the Alexandria database", "space_group": "C2/m", "cell": {"a": 6.726, "b": 11.641, "c": 6.846, "beta": 109.09}, "sites": [["Li", "2a", 0, 0, 0], ["Li", "4g", 0, 0.3361, 0], ["Mn", "4h", 0, 0.1673, 0.5], ["Pa", "2d", 0, 0.5, 0.5], ["Se", "4i", 0.2397, 0, 0.7443], ["Se", "8j", 0.248, 0.1707, 0.2546]]}}, "values": {"formation_energy_eV_per_atom": -1.338, "energy_above_hull_meV_per_atom": 0, "cohesive_energy_eV_per_atom": 4.07, "band_gap_eV": 1.16, "gap_is_direct": false, "least_direct_gap_eV": 1.2, "density_g_per_cm3": 5.47, "volume_Å3_per_atom": 21.14, "magnetic_order": "antiferromagnetic", "kind_of_order_is_decided_in_this_method": true, "net_moment_μB_per_formula_unit": 0.0, "formation_energy_with_spin_orbit_eV_per_atom": -1.343, "band_gap_with_spin_orbit_eV": 1.03, "dimensions_of_bonding": 3, "is_polar": false, "nearest_neighbours_Å": {"Mn–Se": 2.73, "Li–Se": 2.76, "Pa–Se": 2.77}, "neighbours": {"Li1": "6 Se (2 at 2.76 and 4 at 2.80 Å) [LiSe₆ octahedron]", "Li2": "6 Se (2 at 2.77, 2 at 2.79 and 2 at 2.80 Å) [LiSe₆ octahedron]", "Mn": "6 Se at 2.73 Å [MnSe₆ octahedron]", "Pa": "6 Se (2 at 2.77 and 4 at 2.78 Å) [PaSe₆ octahedron]", "Se1": "2 Mn at 2.73 Å, 3 Li (1 at 2.76 and 2 at 2.79 Å) and 1 Pa at 2.77 Å", "Se2": "2 Mn at 2.73 Å, 3 Li (1 at 2.77 and 2 at 2.80 Å) and 1 Pa at 2.78 Å"}, "shortest_distances_of_other_pairs_Å": {"Li–Li": 3.85, "Mn–Pa": 3.89, "Mn–Mn": 3.89, "Li–Pa": 3.92, "Li–Mn": 3.93}, "lowest_mixture_of_other_formulas": [{"formula": "Li3PaSe4", "space_group": "P2/c", "share_of_atoms": 0.667, "formation_energy_eV_per_atom": -1.523, "structure_is_from": "Alexandria"}, {"formula": "MnSe", "space_group": "F-43m", "share_of_atoms": 0.333, "formation_energy_eV_per_atom": -0.94, "structure_is_from": "the Materials Project"}], "energy_above_that_mixture_meV_per_atom": -10}, "notes_on_the_results": {"notes": ["Through its 6 Se, each Li shares edges with 6 Li, 4 Mn and 2 Pa, and corners with 4 Mn and 2 Pa. Through its 6 Se, Mn shares edges with 6 Li, 3 Mn and 3 Pa, and corners with 6 Li. Through its 6 Se, Pa shares edges with 6 Li and 6 Mn, and corners with 6 Li.", "The formation energy is relative to bcc Li, antiferromagnetic δ-Mn (lower in r²SCAN than its usual form), tetragonal Pa and trigonal Se.", "The MnSe in the mixture lies 40 meV per atom below its usual form, which is in space group Fm-3m (COD 1541251).", "The relaxed crystal is itself among the listed phases, one from Alexandria.", "The band gap is indirect, from the zone-boundary point k = (0, 1, 0) to the zone-boundary point k = (0, 1, 0.5). The least direct gap lies at the zone-boundary point k = (0, 1, 0). Here k is in the reciprocal axes of the conventional cell.", "Without a U, the gap in r²SCAN of a compound with moments on an open d shell can be several times too narrow."]}, "run_times": {"relaxation_and_ground_state": ["The learned potential PET-OMat, first guess at the structure, which DFT may not use (12 atoms): 8 s on 4 vCPUs (AMD EPYC).", "r²SCAN single point, 4 runs (12 atoms, spin-polarised): from 27 s (36 k-points) to 70 s (84 k-points, light settings) on 4 vCPUs (Intel Xeon), summing to 3.2 min.", "r²SCAN single point, 17 runs (spin-polarised): from 6 s (12 atoms, 96 k-points, light settings) to 47 s (24 atoms, 48 k-points, light settings) on 16 vCPUs, summing to 5.3 min.", "r²SCAN relaxation (12 atoms, 84 k-points, spin-polarised, 6 steps): 27 s on 16 vCPUs (Intel Xeon).", "r²SCAN single point with band energies, 2 runs (12 atoms, 180 k-points, spin-polarised): 29 s (bands at 10 k-points) and 37 s (bands at 69 k-points) on 16 vCPUs (Intel Xeon).", "r²SCAN single point with band energies (12 atoms, 3×3×3 k-mesh, bands at 11 k-points, spin-polarised): 40 s on 4 vCPUs (Intel Xeon).", "r²SCAN+SOC single point with band energies, 2 runs (12 atoms, 3×3×3 k-mesh): 29 s (bands at 11 k-points) and 34 s (with a search for the band edges over many further k-points) on 16 vCPUs (Intel Xeon).", "Together these used 2.4 vCPU-hours."]}}